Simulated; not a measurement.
{"formula": "C6H7ClN4O2", "space_group": "C2/c", "property": "electric field gradients and quadrupole couplings", "method": {"name": "r²SCAN+rVV10", "program": "dft", "known_error": "In our tests on 74 crystals, 83 quadrupole couplings of various elements lay typically 10% from the measured ones, and within 25% four times in five, though small ones can be far off."}, "notes": ["The gradients are for atoms at rest. Vzz is the tensor's principal value of largest size. A coupling is the size of eQVzz/h, for the isotope's tabulated quadrupole moment Q (Stone, IAEA, INDC(NDS)-0833, 2021). A site's number counts its element's sites in the structure's order.", "Our tests had no ²H, and no ¹⁴N in a molecule. Where water or a CH₃, NH₃ or NH₄ group turns, a measured coupling is an average, and can be far smaller.", "The remaining notes are on the crystal's structure and ground state.", "In a crystal of molecules, the gap in r²SCAN+rVV10 was typically 35 to 45% narrower than by G₀W₀ in our tests."], "caution": "Some of these results are doubtful; see the notes after them.", "structure": {"cell": {"a": 19.561, "b": 3.655, "c": 23.671, "beta": 113.73}, "sites": [["C", "8f", 0.0232, 0.102, 0.3882], ["C", "8f", 0.0541, 0.227, 0.064], ["C", "8f", 0.0993, 0.0627, 0.6625], ["C", "8f", 0.1057, -0.015, 0.3356], ["C", "8f", 0.1151, 0.076, 0.1134], ["C", "8f", 0.1553, 0.2572, 0.4399], ["H", "8f", 0.063, 0.3404, 0.0251], ["H", "8f", 0.1085, 0.2157, 0.3073], ["H", "8f", 0.0618, 0.1995, 0.8074], ["H", "8f", 0.1374, 0.44, 0.4674], ["H", "8f", 0.1598, -0.1515, 0.353], ["H", "8f", 0.1916, 0.3988, 0.4222], ["H", "8f", 0.187, 0.0321, 0.4692], ["O", "8f", 0.1919, 0.2608, 0.0675], ["O", "8f", 0.2395, 0.0772, 0.6494], ["N", "8f", 0.014, 0.2392, 0.4382], ["N", "8f", 0.0324, 0.0468, 0.6618], ["N", "8f", 0.0911, 0.1147, 0.3879], ["N", "8f", 0.1864, 0.0858, 0.1103], ["Cl", "8f", 0.1657, 0.2581, 0.7276]], "relaxed_in": "r²SCAN+rVV10", "starting_structure": "a measured one from the Crystallography Open Database"}, "values": {"sites": {"C1": {"Vzz_1e21_V_per_m2": 1.98, "asymmetry": 0.27}, "C2": {"Vzz_1e21_V_per_m2": 4.27, "asymmetry": 0.48}, "C3": {"Vzz_1e21_V_per_m2": -2.77, "asymmetry": 0.41}, "C4": {"Vzz_1e21_V_per_m2": 3.66, "asymmetry": 0.17}, "C5": {"Vzz_1e21_V_per_m2": 2.67, "asymmetry": 0.12}, "C6": {"Vzz_1e21_V_per_m2": 3.7, "asymmetry": 0.18}, "H1": {"Vzz_1e21_V_per_m2": 2.65, "asymmetry": 0.04, "isotope": "2H", "quadrupole_coupling_size_MHz": 0.183, "highest_NQR_line_MHz": 0.139}, "H2": {"Vzz_1e21_V_per_m2": 2.73, "asymmetry": 0.08, "isotope": "2H", "quadrupole_coupling_size_MHz": 0.188, "highest_NQR_line_MHz": 0.145}, "H3": {"Vzz_1e21_V_per_m2": 2.81, "asymmetry": 0.06, "isotope": "2H", "quadrupole_coupling_size_MHz": 0.194, "highest_NQR_line_MHz": 0.148}, "H4": {"Vzz_1e21_V_per_m2": 2.79, "asymmetry": 0.07, "isotope": "2H", "quadrupole_coupling_size_MHz": 0.193, "highest_NQR_line_MHz": 0.148}, "H5": {"Vzz_1e21_V_per_m2": 2.7, "asymmetry": 0.08, "isotope": "2H", "quadrupole_coupling_size_MHz": 0.187, "highest_NQR_line_MHz": 0.144}, "H6": {"Vzz_1e21_V_per_m2": 2.69, "asymmetry": 0.08, "isotope": "2H", "quadrupole_coupling_size_MHz": 0.186, "highest_NQR_line_MHz": 0.143}, "H7": {"Vzz_1e21_V_per_m2": 2.71, "asymmetry": 0.09, "isotope": "2H", "quadrupole_coupling_size_MHz": 0.187, "highest_NQR_line_MHz": 0.145}, "O1": {"Vzz_1e21_V_per_m2": -21.1, "asymmetry": 0.85, "isotope": "17O", "quadrupole_coupling_size_MHz": 13.1, "highest_NQR_line_MHz": 3.54}, "O2": {"Vzz_1e21_V_per_m2": -22.0, "asymmetry": 0.74, "isotope": "17O", "quadrupole_coupling_size_MHz": 13.6, "highest_NQR_line_MHz": 3.75}, "N1": {"Vzz_1e21_V_per_m2": -8.45, "asymmetry": 0.09, "isotope": "14N", "quadrupole_coupling_size_MHz": 4.18, "highest_NQR_line_MHz": 3.23}, "N2": {"Vzz_1e21_V_per_m2": -8.41, "asymmetry": 0.23, "isotope": "14N", "quadrupole_coupling_size_MHz": 4.16, "highest_NQR_line_MHz": 3.36}, "N3": {"Vzz_1e21_V_per_m2": -7.26, "asymmetry": 0.09, "isotope": "14N", "quadrupole_coupling_size_MHz": 3.59, "highest_NQR_line_MHz": 2.77}, "N4": {"Vzz_1e21_V_per_m2": -1.61, "asymmetry": 0.59, "isotope": "14N", "quadrupole_coupling_size_MHz": 0.795, "highest_NQR_line_MHz": 0.713}, "Cl": {"Vzz_1e21_V_per_m2": 36.2, "asymmetry": 0.32, "Vzz_axis": "towards a neighbouring C", "isotope": "35Cl", "quadrupole_coupling_size_MHz": 71.5, "highest_NQR_line_MHz": 36.4}}}, "ground_state": {"method": "r²SCAN+rVV10", "program": "dft", "energy_above_hull_meV_per_atom": 422, "magnetic_order": "none"}, "notes_on_the_results": {"notes": ["By Löwdin's projections, Cl's p orbital along the axis of Vzz holds 1.24 electrons, and the two across it 1.91 each on average. These counts move charge from anions to cations, so they compare only between sites with like neighbours, and to about 0.03 electron. In our tests such counts followed large changes of a gradient, but not always those of about 10%.", "Where the asymmetry is near 1, Vzz's sign and axis say little."]}, "run_times": {"this_property": ["r²SCAN+rVV10 single point with electric field gradients (80 atoms, 60 k-points): 20 s on 16 vCPUs (AMD EPYC).", "r²SCAN+rVV10 single point (80 atoms, 60 k-points): 29 s on 16 vCPUs (AMD EPYC).", "Together these used 13 vCPU-minutes."]}}